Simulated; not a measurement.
{"step": "CHC* → C2* + H*", "face": "tetragonal MoSi₂(112)", "about": "Part of a network of reactions for the thermal atomic layer deposition of MoSi2 on itself. The slab was cut from the crystal at rev-vdW-DF2's lattice (a = 3.215, c = 7.867 Å), and is 8.3 Å thick, with its lowest 57% of atoms held and Si outermost. In rev-vdW-DF2 it had the lowest surface energy of 19 endings of 9 low-index faces that aren't polar, each in its smallest cell, at chemical potentials midway between those of the film's equilibria with its two neighbouring solids. In rev-vdW-DF2's tests of this slab with Cl, CO and an adatom, a finer k-mesh than the energies' moved an energy of adsorption by up to 0.02 eV (1.8%), a wider cell (where the site was the same) by 0.03 eV (2.3%), and more held layers by 0.09 eV (7.4%), where the percentages are of those energies' mean size. Its outer atoms shift off their symmetric places, in patterns that lie within 0.02 eV a cell of one another. The film is taken to be this form of the crystal, though it may grow in another, or be amorphous.", "method": "Plane-wave PAW DFT in our DFT code. rev-vdW-DF2 made the structures and vibrations, from starts that learned potentials proposed, and r²SCAN+rVV10, optB88-vdW and RPBE are single points on those structures. optB88-vdW is close kin to rev-vdW-DF2, so their agreement shows little, and RPBE has no dispersion, so it binds large fragments too weakly. A star marks what is adsorbed. Each fragment is alone in its cell on a clean face, where a film that grows is crowded and rough. Energies are electronic, with no zero-point energy unless they say so. The slab is Mo24Si60, with its lowest 48 atoms held, in a cell of 1.24 nm² by 22.5 Å, with a dipole correction. Its k-mesh is 2×2 shifted for structures and 3×3 for energies, which are extrapolated from a Gaussian smearing of 0.2 eV. Each energy had a search for lower electronic states. rev-vdW-DF2's also tested for a magnet, and the other methods have spin only where it found one. Wavenumbers are with the slab held still, so by the reduced mass the stretch of a bond to one of its atoms is too low, by up to about half where that atom is much the lighter. Reactants and products are each at their lowest found, and apart, from runs that aren't among those timed here. Atoms count as bonded within 1.22 times the sum of their covalent radii plus 0.1 Å, and hollows of different stacking aren't told apart.", "search": "The learned potential PET-MAD began 18 scans and 40 guesses with the bonds half made, and refined the lowest, which it also tried at 24 other places. Another learned potential climbed from 32 copies of the lowest tops. DFT tried 4 of the lowest paths, and a lower one may exist. Moves between sites and conformers are taken to be faster than the step. One calculator jumped between all these structures, which is the likely cause of any warning on its trajectory's energy.", "known_errors": ["Against 15 barriers of small molecules on Ru, Rh, Ir and NiAl, derived from measurements (three are those of functionals that match molecular beams, one of them RPBE), the mean absolute error was 0.41 eV (46% of the mean size) in rev-vdW-DF2, 0.50 (55%) in r²SCAN+rVV10, 0.35 (39%) in optB88-vdW and 0.16 (18%) in RPBE. On average rev-vdW-DF2 put the 7 from the gas 0.56 eV (77%) too low, the 5 splittings on the surface 0.29 eV (31%) too low and the 3 recombinations 0.28 eV (22%) too high. In rev-vdW-DF2, 29 differences between them of over 0.2 eV (0.87 on average) were 58% off, and 86% had the right sign. So rev-vdW-DF2 missed our pass mark (0.2 eV and 25%, with differences under 50% off and 85% right in sign). RPBE met it. Trends between faces are barely tested. No measured case had a halogen, a precursor or a large ligand, or was on Mo or a silicide.", "A random 162 steps were searched again on PET-MAD alone, about three times as hard and from another seed. In rev-vdW-DF2 its top was over 0.1 eV lower (about 14% of a typical barrier) in 24, and that much higher in 11. Only 10 of the lower ones were converged saddles that lead to the products, and those were at most 0.5 eV lower.", "As a test of the program alone, VASP made r²SCAN+rVV10 single points on the same structures for 1099 steps of smaller fragments without spin. Its barriers differed from our DFT code's by a mean 0.004 eV (0.6% of their mean size), and by at most 0.03."], "outcome": "The top is a saddle that was converged on DFT's forces, with a negative curvature along its mode. DFT relaxations from its two sides gave the structures before and after it. Those could stop at 0.05 eV/Å, so either may be a shelf and no true minimum.", "top_above_the_reactants_eV": {"rev-vdW-DF2": 2.07, "r²SCAN+rVV10": 2.27, "optB88-vdW": 2.03, "RPBE": 2.11, "range": "0.24 eV, 11% of their mean size (0.24 eV without RPBE)"}, "reaction_energy_eV": {"rev-vdW-DF2": 1.06, "r²SCAN+rVV10": 1.11, "optB88-vdW": 1.02, "RPBE": 1.02, "range": "0.09 eV, 9% of their mean size (0.09 eV without RPBE)", "signs": "agree"}, "rates": {"about": "By transition-state theory, at kT/h over the highest in free energy of the top and the two sides, with no tunnelling, diffusion or count of equivalent paths. Where two fragments meet, a constant is per site, and is to be multiplied by both coverages. The adsorbate's atoms vibrate harmonically on a rigid slab, with imaginary modes and those under 50 cm⁻¹ raised to that, which understates the entropy of what is loosely bound.", "°C": [200, 300, 400], "forward": {"rev-vdW-DF2_zero_point_change_to_the_top_eV": -0.18, "rev-vdW-DF2_prefactor_over_the_top_at_300_°C_per_s": "1.4e+13", "log10_rate_constant_per_s": {"rev-vdW-DF2": [-7.1, -3.5, -0.9], "r²SCAN+rVV10": [-9.3, -5.3, -2.5], "optB88-vdW": [-6.7, -3.2, -0.7], "RPBE": [-7.5, -3.8, -1.2], "range": [2.6, 2.1, 1.8], "range_without_RPBE": [2.6, 2.1, 1.8]}}, "backward": {"rev-vdW-DF2_zero_point_change_to_the_top_eV": -0.06, "rev-vdW-DF2_prefactor_over_the_top_at_300_°C_per_s": "6.9e+12", "log10_rate_constant_per_s": {"rev-vdW-DF2": [2.7, 4.5, 5.7], "r²SCAN+rVV10": [1.0, 3.1, 4.6], "optB88-vdW": [2.6, 4.4, 5.7], "RPBE": [1.8, 3.8, 5.2], "range": [1.7, 1.4, 1.1], "range_without_RPBE": [1.7, 1.4, 1.1]}}}, "in_rev-vdW-DF2": {"apart": {"CHC*": "C to 1 Mo and 2 Si; C to 1 Mo and 1 Si", "C2*": "C to 1 Mo and 2 Si; C to 1 Mo and 1 Si", "H*": "H to 1 Si"}, "along_the_path": {"before": {"eV_against_the_top_on_the_structures_mesh": -2.05, "parting_C2–H3_Å": 1.1, "bonded": "C to 1 Mo and 2 Si; C to 1 Mo and 1 Si"}, "top": {"eV_against_the_top_on_the_structures_mesh": 0.0, "parting_C2–H3_Å": 1.87, "bonded": "C to 1 Mo and 2 Si; C to 1 Mo and 1 Si; H to 1 Si"}, "after": {"eV_against_the_top_on_the_structures_mesh": -0.34, "parting_C2–H3_Å": 3.04, "bonded": "C to 1 Mo and 2 Si; C to 1 Mo and 1 Si; H to 1 Si"}}, "at_the_top": {"bonds_to_the_slab_Å": {"C1–Si(s)": [1.91, 1.97], "C1–Mo(s)": [2.26], "C2–Si(s)": [1.86], "C2–Mo(s)": [2.28], "H3–Si(s)": [1.62]}, "own_bonds_Å": {"C1–C2": 1.39}, "bader_charge_e": -2.63, "bader_charges_e": {"C1": -1.32, "C2": -0.9, "H3": -0.41}, "work_function_eV": {"clean": 4.58, "with_it": 4.73}, "d_band_centre_of_the_bonded_atoms_when_clean_eV": -0.28, "largest_move_of_a_slab_atom_Å": 0.69, "wavenumbers_cm-1": "891i 326 404 465 505 561 754 1202 1472", "structure_Å": "C1 0.00 0.00 0.70; C2 -1.29 -0.46 0.95; H3 -2.21 1.11 1.38; Mo(s) -1.14 0.11 -1.26; Si(s) 1.34 -0.87 -0.34; Si(s) 0.27 1.87 0.14; Si(s) -2.33 -1.73 0.07; Si(s) -2.17 2.07 0.07"}}, "run_times": ["a search for a fragment's poses with the learned potential PET-MAD (87 atoms): 300 s on 16 vCPUs (AMD EPYC).", "a search for a step's saddles with the learned potential PET-MAD (87 atoms): 849 s on 16 vCPUs (AMD EPYC).", "rev-vdW-DF2 search for a saddle and its ends in our DFT code, with the learned potential PET-MAD choosing the steps, 2 runs (87 atoms): 386 to 882 s each on 16 vCPUs (AMD EPYC).", "rev-vdW-DF2 relaxation of a slab in our DFT code (84 atoms): 23 s on 16 vCPUs (AMD EPYC).", "rev-vdW-DF2 single point on a slab in our DFT code, with a search for lower electronic states, 3 runs (84 to 87 atoms): 14 to 254 s each on 16 vCPUs (AMD EPYC).", "r²SCAN+rVV10 single point on a slab in our DFT code, with a search for lower electronic states, 2 runs (84 to 87 atoms): 67 to 142 s each on 16 vCPUs (AMD EPYC).", "optB88-vdW single point on a slab in our DFT code, with a search for lower electronic states, 2 runs (84 to 87 atoms): 36 to 52 s each on 16 vCPUs (AMD EPYC).", "RPBE single point on a slab in our DFT code, with a search for lower electronic states, 2 runs (84 to 87 atoms): 15 to 48 s each on 16 vCPUs (AMD EPYC).", "searches for saddles and their ends with a learned potential, and not DFT (87 atoms): 20 s on one shared H100.", "rev-vdW-DF2 force constants of an adsorbate by finite differences in our DFT code (87 atoms): 298 s on 16 vCPUs (AMD EPYC)."]}